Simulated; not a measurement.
{"formula": "PdGeSeS2", "space_group": "C2/m", "property": "Seebeck coefficient against doping and temperature", "of": {"carriers": "holes"}, "method": {"name": "Boltzmann equation at a constant relaxation time, on r²SCAN's bands with spin–orbit coupling and without rVV10", "program": "The DFT code and BoltzTraP2 26.3.1", "known_error": "In our only tests with gaps over 1 eV in r²SCAN, on three oxides and TiCoSb, whose gaps reach 2.2 eV, it fell short of all 14 measured coefficients, typically by a third. Our checks add no k-points between the lines that a note describes, so a value can occasionally be off by several times what they show, above all where many bands cross near an edge, as in a supercell."}, "notes": ["Each mass is that of one parabolic band with as many holes and the same conductivity or Seebeck coefficient.", "The values without an axis are for grains of all orientations side by side. In so low a symmetry the axes are the conductivity's principal ones, which are found anew at each doping and temperature.", "While one sign of carrier conducts, the coefficient depends on how the relaxation time changes with energy, and not on its length. The second set of values has scattering in proportion to the density of states, which in doped crystals missed measurements by more, nearly always falling short, and sometimes had the wrong sign.", "Doping only moves the Fermi level in the static crystal's bands, which is crude at 10²¹ per cm³. Phonon drag and polarons are left out, and whether the crystal can be so doped or so heated isn't calculated.", "The remaining notes are on the crystal's structure and ground state.", "The gap in r²SCAN+rVV10 is typically 20 to 30% too narrow, by our tests."], "caution": "Some of these results are doubtful; see the notes after them.", "values": {"net_doping_per_cm3": [1e+18, 1e+19, 1e+20, 1e+21], "seebeck_coefficient_microvolt_per_K": {"300 K": [520, 323, 142, 62], "600 K": [631, 434, 246, 113], "900 K": [686, 515, 322, 160]}, "seebeck_coefficient_with_scattering_by_density_of_states_microvolt_per_K": {"300 K": [478, 281, 95, -16], "600 K": [554, 356, 163, 7], "900 K": [582, 418, 223, 50]}, "seebeck_coefficient_by_axis_microvolt_per_K": {"best conducting": {"300 K": [510, 313, 137, 67], "600 K": [632, 435, 251, 111], "900 K": [707, 514, 320, 148]}, "second": {"300 K": [536, 338, 147, 66], "600 K": [619, 421, 258, 132], "900 K": [685, 541, 349, 193]}, "third": {"300 K": [522, 326, 146, 43], "600 K": [642, 445, 225, 91], "900 K": [645, 486, 293, 135]}}, "conductivity_over_relaxation_time_1e18_per_ohm_m_s": {"300 K": [0.025, 0.25, 2.4, 17], "600 K": [0.021, 0.21, 2.0, 14], "900 K": [0.015, 0.15, 1.5, 11]}, "conductivity_over_relaxation_time_by_axis_1e18_per_ohm_m_s": {"best conducting": {"300 K": [0.038, 0.38, 3.5, 28], "600 K": [0.029, 0.29, 2.8, 21], "900 K": [0.022, 0.21, 2.1, 16]}, "second": {"300 K": [0.019, 0.19, 2.0, 14], "600 K": [0.017, 0.17, 1.6, 12], "900 K": [0.013, 0.13, 1.3, 11]}, "third": {"300 K": [0.019, 0.19, 1.9, 9.2], "600 K": [0.016, 0.16, 1.5, 8.3], "900 K": [0.011, 0.11, 1.0, 6.7]}}, "undoped_seebeck_coefficient_microvolt_per_K": {"600 K": -492, "900 K": -388}, "undoped_seebeck_coefficient_with_scattering_by_density_of_states_microvolt_per_K": {"600 K": -633, "900 K": -454}, "undoped_seebeck_coefficient_by_axis_microvolt_per_K": {"best conducting": {"600 K": -813, "900 K": -608}, "second": {"600 K": -655, "900 K": -513}, "third": {"600 K": null, "900 K": null}}, "undoped_conductivity_over_relaxation_time_1e18_per_ohm_m_s": {"600 K": 3.8e-05, "900 K": 0.0041}, "undoped_conductivity_over_relaxation_time_by_axis_1e18_per_ohm_m_s": {"best conducting": {"600 K": 5.2e-05, "900 K": 0.0061}, "second": {"600 K": 4.1e-05, "900 K": 0.0041}, "third": {"600 K": null, "900 K": null}}, "undoped_carriers_of_each_sign_per_cm3": {"600 K": 550000000000000.0, "900 K": 7.6e+16}, "fermi_level_below_the_valence_band_top_eV": {"300 K": [-0.09, -0.03, 0.05, 0.21], "600 K": [-0.25, -0.13, 0.0, 0.17], "900 K": [-0.45, -0.27, -0.09, 0.12]}, "conductivity_mass_in_electron_masses": {"300 K": [1.1, 1.1, 1.2, 1.7], "600 K": [1.4, 1.4, 1.4, 2.0], "900 K": [1.9, 1.9, 1.9, 2.5]}, "seebeck_mass_in_electron_masses": {"300 K": [1.2, 1.2, 1.2, 2.1], "600 K": [1.5, 1.5, 1.5, 2.1], "900 K": [1.8, 1.8, 1.9, 2.2]}, "highest_power_factor_over_relaxation_time_1e10_W_per_m_K2_s": {"300 K": 6.6, "600 K": 18, "900 K": 29}, "doping_at_that_power_factor_per_cm3": {"300 K": 1e+21, "600 K": 9e+20, "900 K": 1e+21}, "seebeck_coefficient_at_that_power_factor_microvolt_per_K": {"300 K": 63, "600 K": 120, "900 K": 160}, "with_a_coefficient_of_at_least_100_microvolt_per_K": {"highest_power_factor_over_relaxation_time_1e10_W_per_m_K2_s": {"300 K": 4.9}, "doping_at_that_power_factor_per_cm3": {"300 K": 1e+20}, "seebeck_coefficient_at_that_power_factor_microvolt_per_K": {"300 K": 132}}, "gap_of_these_bands_eV": 1.25}, "structure": {"cell": {"a": 14.324, "b": 3.502, "c": 9.364, "beta": 107.33}, "sites": [["Pd", "4i", 0.1174, 0, 0.4823], ["Ge", "4i", 0.4152, 0, 0.1904], ["Se", "4i", 0.4118, 0, 0.7071], ["S", "4i", 0.1294, 0, 0.9646], ["S", "4i", 0.3251, 0, 0.3476]], "relaxed_in": "r²SCAN+rVV10", "starting_structure": "a calculated one from the Open Quantum Materials Database"}, "ground_state": {"method": "r²SCAN+rVV10", "program": "dft", "energy_above_hull_meV_per_atom": 2, "magnetic_order": "none"}, "notes_on_the_results": {"notes": ["The undoped crystal's own electrons and holes change the coefficient by 10 μV/K or more up to 10¹⁸ per cm³ at 900 K, and the second set's often at heavier doping and lower temperature too. Those values hang on the gap, and on giving electrons and holes the same relaxation time. r²SCAN usually makes a gap too narrow.", "The bands have a gap of 1.25 eV, against a gap of 1.27 eV without spin–orbit coupling.", "Within 0.3 eV of their top, the valence bands have maxima at the zone-boundary point k = (0, 0, 0.5) (one valley) and at the zone-boundary point k = (0, 0, 0.5) (one valley, 0.15 eV lower). Here k is in the reciprocal axes of the conventional cell. Valleys with a barrier of under 15 meV between them count as one. Where two bands cross, the interpolation can make the crossing look like a valley.", "The sums count the calculated bands' states within 1.2 eV of the band edges, with BoltzTraP2's limit on the Fermi function's argument (fd._FD_XMAX) set to 60. For the second set, our script finds the mean squared velocity at each energy in bins of 0.005 meV, on up to eight randomly shifted k-meshes.", "BoltzTraP2 interpolated the bands from 3,360 k-points that symmetry leaves distinct, and misses further points near the edges by about 1 meV. The crystal's lattice planes lie up to 8.9 Å apart, so each k-point near a band edge was put on a line of 16 across the zone, at right angles to those planes. As a check, the sums were repeated with lines of half as many, and with a Fourier series that is smoother from one line to the next, each time with other random shifts. That changes the given tables of Seebeck coefficients and conductivities by 4% or less, with a coefficient's size taken as at least 86 μV/K and at most 500. Any that it changes by over 5%, or doesn't give, is null, as is an axis's coefficient wherever its conductivity is. So is any mass or power factor that rests on one, or itself changes by over 10%, or whose best doping isn't settled.", "The undoped values hang on the gap, and the coefficient above all on the assumption that electrons and holes have the same relaxation time. At 600 and 900 K they hold only for a perfect crystal, since a real one's defects can outnumber so few carriers. At 300 K so few carriers cross the gap that they aren't given.", "The highest power factor is sought among the dopings of 10¹⁷ to 10²¹ per cm³ that give the coefficient the carriers' own sign, and leave the Fermi level within 0.5 eV of the gap. At 900 K it is still rising at one of those limits. At 300 K its coefficient is under 100 μV/K in size, so the carriers' own conduction of heat would leave a poor thermoelectric."]}, "run_times": {"this_property": ["r²SCAN single point, 2 runs (10 atoms): 11 s (60 k-points) and 23 s (225 k-points) on 4 vCPUs (AMD EPYC).", "r²SCAN single point with band energies (10 atoms, 60 k-points, bands at 104 k-points): 9 s on 16 vCPUs (AMD EPYC).", "r²SCAN single point with band energies, 2 runs (10 atoms, 60 k-points): 13 s (bands at 26 k-points) and 16 s (bands at 32 k-points) on 4 vCPUs (AMD EPYC).", "r²SCAN+SOC single point with band energies, 3 runs (10 atoms, 60 k-points): from 22 s (bands at 71 k-points) to 38 s (bands at 186 k-points) on 16 vCPUs (AMD EPYC), summing to 84 s.", "r²SCAN+SOC single point with band energies, 13 runs (10 atoms, 60 k-points): from 47 s (bands at 237 k-points) to 2.8 min (bands at 238 k-points) on 16 vCPUs (Intel Xeon), summing to 16 min.", "BoltzTraP2, band interpolation and Boltzmann transport, 3 runs (10 atoms, 10 bands): from 42 s (1,688 irreducible k-points) to 2.0 min (3,360 irreducible k-points) on 4 vCPUs (AMD EPYC), summing to 4.2 min.", "BoltzTraP2, band interpolation and search for valleys (10 atoms, 10 bands, 281 irreducible k-points): 5 s on 4 vCPUs (AMD EPYC).", "Together these used 5.2 vCPU-hours."]}}